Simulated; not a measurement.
{"formula": "C10H8MnN6O4S2", "space_group": "P-1", "property": "dielectric response", "method": {"name": "r²SCAN+rVV10 finite displacements for the vibrations and the Born charges, by forces and Berry phases, and HSE06 perturbation theory for the electronic permittivity, at 0 K, in its magnetic order", "program": "dft", "known_error": "In our tests of this method on magnetic insulators in which HSE06 gave a value, most of them with a U, the electronic permittivity was typically 5% from the measured one (12 crystals, whose mean errors reached 10%), and the static one typically 7% (15, many measured at room temperature, whose mean errors reached 21%), but no tested crystal was molecular or hydrogen-bonded or was made of layers or chains."}, "notes": ["Perturbation theory here doesn't take r²SCAN with spin, so the electronic permittivity is HSE06's, on the same structure.", "Harmonic stretches of bonds to H lie several per cent above the real ones.", "Any group that turns in the real crystal, and would add to the static permittivity, is held here in one orientation.", "The indices and the reflectance, at normal incidence, hold well below the gap and above the vibrations, and the polarisability is by Clausius and Mossotti's relation. A single permittivity is a mean over directions, and the single index and the reflectance follow from the mean electronic permittivity. The principal indices are listed lowest first, and the birefringence is their spread.", "Tensors have x along a and y in the plane of a and b, and a Born tensor is that of the atom at its site's listed position, with a row for each direction of the field. An element's sites are numbered in the structure's order.", "The listed frequencies are harmonic, at Γ and transverse, with each degenerate set given once. Stability away from Γ wasn't calculated.", "The remaining notes are on the crystal's structure and ground state.", "Without a U, the gap in r²SCAN+rVV10 of a compound with moments on an open d shell can be several times too narrow.", "r²SCAN+rVV10 can choose the wrong magnetic order, or give one to a crystal that really has none."], "caution": "Some of these results are doubtful; see the notes after them.", "structure": {"cell": {"a": 6.846, "b": 7.014, "c": 8.114, "alpha": 83.77, "beta": 67.2, "gamma": 75.21}, "sites": [["Mn", "1a", 0, 0, 0], ["C", "2i", 0.1562, 0.304, 0.6821], ["C", "2i", 0.1834, 0.9079, 0.5298], ["C", "2i", 0.1976, 0.0042, 0.3715], ["C", "2i", 0.3528, 0.5405, 0.9197], ["C", "2i", 0.4293, 0.3509, 0.9654], ["O", "2i", 0.0283, 0.177, 0.1865], ["O", "2i", 0.351, 0.8714, 0.9125], ["N", "2i", 0.0144, 0.0947, 0.3412], ["N", "2i", 0.0674, 0.2241, 0.8166], ["N", "2i", 0.4238, 0.6899, 0.9544], ["H", "2i", 0.2355, 0.5807, 0.8557], ["H", "2i", 0.3249, 0.8336, 0.5605], ["H", "2i", 0.3507, 0.0159, 0.266], ["H", "2i", 0.3739, 0.2279, 0.9445], ["S", "2i", 0.2802, 0.4119, 0.5006]], "relaxed_in": "r²SCAN+rVV10", "starting_structure": "a measured one from the Crystallography Open Database"}, "values": {"static_permittivity": 5.15, "electronic_permittivity": 3.53, "ionic_permittivity": 1.63, "refractive_index": 1.88, "principal_refractive_indices": [1.725, 1.748, 2.132], "birefringence": 0.407, "reflectance_below_the_gap": 0.093, "electronic_polarisability_Å3_per_formula_unit": 37.9, "static_permittivity_tensor": [[4.65, -0.7, 0.34], [-0.7, 5.05, -0.65], [0.34, -0.65, 5.77]], "electronic_permittivity_tensor": [[3.08, -0.23, 0.23], [-0.23, 3.55, -0.7], [0.23, -0.7, 3.95]], "born_charges_e": [{"site": "Mn", "mean": 2.97, "tensor": [[2.42, 0.2, -0.29], [-0.88, 2.92, -0.14], [0.42, -0.56, 3.57]]}, {"site": "C1", "mean": 1.13, "tensor": [[0.16, 0.55, -0.95], [0.55, 0.76, -1.59], [-0.84, -1.38, 2.46]]}, {"site": "C2", "mean": 0.07, "tensor": [[0.2, -0.02, 0.19], [-0.08, 0.31, 0.09], [0.64, -0.02, -0.3]]}, {"site": "C3", "mean": -0.01, "tensor": [[-0.15, 0.35, -0.07], [0.18, 0.03, 0.03], [-0.46, 0.39, 0.1]]}, {"site": "C4", "mean": 0.06, "tensor": [[0.33, -0.19, -0.06], [-0.43, -0.33, -0.07], [0, 0, 0.19]]}, {"site": "C5", "mean": -0.04, "tensor": [[-0.2, 0.22, -0.31], [0.45, 0.12, 0.3], [-0.14, 0.01, -0.03]]}, {"site": "O1", "mean": -1.62, "tensor": [[-0.84, 0.32, -0.78], [0.17, -0.99, 0.6], [-0.57, 1.04, -3.02]]}, {"site": "O2", "mean": -1.6, "tensor": [[-0.98, 0.95, 0.03], [0.65, -2.98, 0.42], [-0.05, 0.43, -0.85]]}, {"site": "N1", "mean": 0.97, "tensor": [[0.13, -0.52, 0.7], [-0.22, 0.28, -0.65], [0.32, -1.51, 2.5]]}, {"site": "N2", "mean": -1.59, "tensor": [[-0.81, -0.47, 0.6], [-0.24, -1.39, 1.12], [0.43, 1.15, -2.56]]}, {"site": "N3", "mean": 0.98, "tensor": [[0.18, -0.91, 0.41], [-0.36, 2.53, -0.76], [0.15, -0.42, 0.22]]}, {"site": "H1", "mean": 0.29, "tensor": [[0.35, -0.09, 0.14], [-0.11, 0.25, -0.05], [0.19, -0.08, 0.28]]}, {"site": "H2", "mean": 0.25, "tensor": [[0.41, -0.17, -0.02], [-0.14, 0.24, 0.02], [-0.11, 0.05, 0.1]]}, {"site": "H3", "mean": 0.24, "tensor": [[0.23, 0.04, -0.12], [0.21, 0.24, -0.09], [-0.16, -0.02, 0.24]]}, {"site": "H4", "mean": 0.27, "tensor": [[0.27, 0.08, 0.01], [0.11, 0.26, -0.02], [-0.03, -0.01, 0.28]]}, {"site": "S", "mean": -0.89, "tensor": [[-0.48, -0.24, 0.36], [-0.31, -0.79, 0.71], [0.42, 0.66, -1.41]]}], "infrared_active_frequencies_cm-1": [54, 82, 92, 103, 118, 130, 159, 175, 186, 193, 258, 301, 316, 421, 436, 441, 446, 482, 488, 534, 545, 816, 822, 852, 864, 871, 954, 966, 1069, 1070, 1109, 1123, 1255, 1274, 1279, 1285, 1475, 1488, 1520, 1521, 2064, 3180, 3191, 3202, 3231], "permittivity_that_each_adds": [0.1, 0.04, 0.03, 0.08, 0.02, 0.01, 0.24, 0.15, 0.06, 0.08, 0.17, 0.11, 0.17, 0.02, 0.03, 0.0, 0.0, 0.0, 0.0, 0.01, 0.0, 0.06, 0.03, 0.0, 0.01, 0.0, 0.0, 0.0, 0.01, 0.0, 0.0, 0.0, 0.02, 0.01, 0.04, 0.0, 0.03, 0.01, 0.0, 0.0, 0.04, 0.0, 0.0, 0.0, 0.0], "other_optical_frequencies_cm-1": [64, 82, 111, 117, 128, 143, 151, 159, 185, 193, 233, 392, 404, 479, 490, 507, 508, 522, 532, 691, 698, 703, 710, 828, 847, 867, 890, 893, 944, 962, 1194, 1207, 1300, 1305, 1336, 1346, 1510, 1514, 1668, 1673, 2082, 3180, 3193, 3203, 3232], "highest_polar_longitudinal_frequency_cm-1": 3233}, "ground_state": {"method": "r²SCAN+rVV10", "program": "dft", "energy_above_hull_meV_per_atom": 455, "magnetic_order": "antiferromagnetic"}, "notes_on_the_results": {"notes": ["Light that passes straight through the layers has indices of 1.745 and 2.038, which differ by 0.293.", "For a field straight across the layers the static permittivity is 4.36. Of the 1.63 that the ions add to the mean permittivity, 0.24 comes from the vibration at 159 cm⁻¹ (kinetic energy 41% N, 31% Mn and 19% C), 0.17 from that at 258 cm⁻¹ (63% O, 15% C and 14% Mn) and 0.17 from that at 316 cm⁻¹ (47% Mn, 22% O, 12% S and 10% C). The polar vibrations' mean frequency, weighted by what each adds and taken over inverse squares, is 146 cm⁻¹.", "The lowest optical vibration's kinetic energy is 73% S and 11% N, and the highest one's 91% H.", "Where the gap without exact exchange is narrow or closed, as it is here, HSE06's electronic permittivity can be far off.", "The structure's symmetry forbids piezoelectricity.", "For comparison, the crystal was relaxed again and calculated wholly in PBEsol, with a U of 3.9 eV on Mn, without dispersion forces. Its volume there is 8.5% larger. Its gap on the k-mesh is then 1.41 eV. That gives a mean electronic permittivity of 3.53 and a static one of 5.85, with the lowest vibration at 33 cm⁻¹. That relaxation, and any run in PBEsol with phonons or Berry phases, count in this record's times, but not in its values.", "The remaining notes are on the crystal's structure and ground state.", "Its volume ends 5% smaller than in the measured structure from which it began. The calculation leaves out thermal and zero-point expansion."]}, "run_times": {"this_property": ["r²SCAN+rVV10 finite-difference Γ-point phonons with their ground state (62 atoms, 40 k-points, spin-polarised): 3.0 h on 16 vCPUs (Intel Xeon).", "r²SCAN+rVV10 single point with Berry-phase polarisation, 94 runs (62 atoms, 96 k-points, spin-polarised): 95 s to 5.5 min each on 16 vCPUs, summing to 5.4 h.", "HSE06 single point (62 atoms, 18 k-points, spin-polarised): 2.3 min on 16 vCPUs (Intel Xeon).", "HSE06 DFPT permittivity and Born charges with their ground state (62 atoms, 18 k-points, further k-points of its own for the field's response, spin-polarised): 21 min on 32 vCPUs (Intel Xeon).", "PBEsol+U single point (62 atoms, 16 k-points, spin-polarised): 17 s on 16 vCPUs (AMD EPYC).", "PBEsol+U relaxation, 3 runs (62 atoms, spin-polarised): from 22 s (18 k-points, 2 steps) to 73 s (16 k-points, 16 steps) on 16 vCPUs (AMD EPYC), summing to 2.2 min.", "PBEsol+U single point with band energies, 3 runs (62 atoms, 60 k-points, spin-polarised): from 50 s (bands at 15 k-points) to 95 s (bands at 64 k-points) on 16 vCPUs (AMD EPYC), summing to 3.9 min.", "PBEsol+U DFPT Γ-point phonons, permittivity and Born charges with their ground state (62 atoms, 36 k-points, further k-points of its own for the field's response, spin-polarised): 54 min on 16 vCPUs (Intel Xeon).", "Together these used 162 vCPU-hours."]}}